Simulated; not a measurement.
{"step": "CH2CCHC* → CHCCHC* + H*", "face": "θ-CuAl₂(001)", "about": "Part of a network of reactions for the thermal atomic layer deposition of CuAl2 on itself. The slab was cut from the crystal at rev-vdW-DF2's lattice (a = 6.044, c = 4.870 Å), and is 7.1 Å thick, with its lowest 55% of atoms held and Al outermost. In rev-vdW-DF2 it had the lowest surface energy of 29 endings of 9 low-index faces that aren't polar, each in its smallest cell, at chemical potentials midway between those of the film's equilibria with its two neighbouring solids. In rev-vdW-DF2's tests of this slab with Cl, CO and an adatom, a finer k-mesh than the energies' moved an energy of adsorption by up to 0.07 eV (5.8%), a wider cell (where the site was the same) by 0.02 eV (1.8%), and more held layers by 0.10 eV (8.0%), where the percentages are of those energies' mean size. The film is taken to be this form of the crystal, though it may grow in another, or be amorphous.", "method": "Plane-wave PAW DFT in our DFT code. rev-vdW-DF2 made the structures and vibrations, from starts that learned potentials proposed, and r²SCAN+rVV10, optB88-vdW and RPBE are single points on those structures. optB88-vdW is close kin to rev-vdW-DF2, so their agreement shows little, and RPBE has no dispersion, so it binds large fragments too weakly. A star marks what is adsorbed. Each fragment is alone in its cell on a clean face, where a film that grows is crowded and rough. Energies are electronic, with no zero-point energy unless they say so. The slab is Al64Cu24, with its lowest 48 atoms held, in a cell of 1.46 nm² by 22.5 Å, with a dipole correction. Its k-mesh is 3×3 for structures and 3×3 for energies, which are extrapolated from a Gaussian smearing of 0.2 eV. Each energy had a search for lower electronic states. rev-vdW-DF2's also tested for a magnet, and the other methods have spin only where it found one. Wavenumbers are with the slab held still, so by the reduced mass the stretch of a bond to one of its atoms is too low, by up to about half where that atom is much the lighter. Reactants and products are each at their lowest found, and apart, from runs that aren't among those timed here. Atoms count as bonded within 1.22 times the sum of their covalent radii plus 0.1 Å, and hollows of different stacking aren't told apart.", "search": "The learned potential PET-MAD began 18 scans and 40 guesses with the bonds half made, and refined the lowest, which it also tried at 24 other places. Another learned potential climbed from 32 copies of the lowest tops. DFT tried 3 of the lowest paths, and a lower one may exist. Moves between sites and conformers are taken to be faster than the step. One calculator jumped between all these structures, which is the likely cause of any warning on its trajectory's energy.", "known_errors": ["Against 15 barriers of small molecules on Ru, Rh, Ir and NiAl, derived from measurements (three are those of functionals that match molecular beams, one of them RPBE), the mean absolute error was 0.41 eV (46% of the mean size) in rev-vdW-DF2, 0.50 (55%) in r²SCAN+rVV10, 0.35 (39%) in optB88-vdW and 0.16 (18%) in RPBE. On average rev-vdW-DF2 put the 7 from the gas 0.56 eV (77%) too low, the 5 splittings on the surface 0.29 eV (31%) too low and the 3 recombinations 0.28 eV (22%) too high. In rev-vdW-DF2, 29 differences between them of over 0.2 eV (0.87 on average) were 58% off, and 86% had the right sign. So rev-vdW-DF2 missed our pass mark (0.2 eV and 25%, with differences under 50% off and 85% right in sign). RPBE met it. Trends between faces are barely tested. No measured case had a halogen, a precursor or a large ligand, or was on Mo or a silicide.", "A random 162 steps were searched again on PET-MAD alone, about three times as hard and from another seed. In rev-vdW-DF2 its top was over 0.1 eV lower (about 14% of a typical barrier) in 24, and that much higher in 11. Only 10 of the lower ones were converged saddles that lead to the products, and those were at most 0.5 eV lower.", "As a test of the program alone, VASP made r²SCAN+rVV10 single points on the same structures for 1099 steps of smaller fragments without spin. Its barriers differed from our DFT code's by a mean 0.004 eV (0.6% of their mean size), and by at most 0.03."], "outcome": "The top is a saddle that was converged on DFT's forces, with a negative curvature along its mode. DFT relaxations from its two sides gave the structures before and after it. Those could stop at 0.05 eV/Å, so either may be a shelf and no true minimum.", "top_above_the_reactants_eV": {"rev-vdW-DF2": 1.35, "r²SCAN+rVV10": 1.64, "optB88-vdW": 1.28, "RPBE": 1.27, "range": "0.37 eV, 27% of their mean size (0.36 eV without RPBE)"}, "reaction_energy_eV": {"rev-vdW-DF2": 0.85, "r²SCAN+rVV10": 1.08, "optB88-vdW": 0.76, "RPBE": 0.86, "range": "0.32 eV, 36% of their mean size (0.32 eV without RPBE)", "signs": "agree"}, "rates": {"about": "By transition-state theory, at kT/h over the highest in free energy of the top and the two sides, with no tunnelling, diffusion or count of equivalent paths. Where two fragments meet, a constant is per site, and is to be multiplied by both coverages. The adsorbate's atoms vibrate harmonically on a rigid slab, with imaginary modes and those under 50 cm⁻¹ raised to that, which understates the entropy of what is loosely bound.", "°C": [200, 300, 400], "forward": {"rev-vdW-DF2_zero_point_change_to_the_top_eV": -0.19, "rev-vdW-DF2_prefactor_over_the_top_at_300_°C_per_s": "9.2e+12", "log10_rate_constant_per_s": {"rev-vdW-DF2": [0.5, 2.7, 4.3], "r²SCAN+rVV10": [-2.6, 0.2, 2.2], "optB88-vdW": [1.3, 3.4, 4.9], "RPBE": [1.3, 3.4, 4.9], "range": [3.9, 3.2, 2.7], "range_without_RPBE": [3.9, 3.2, 2.7]}}, "backward": {"rev-vdW-DF2_zero_point_change_to_the_top_eV": -0.03, "rev-vdW-DF2_prefactor_over_the_top_at_300_°C_per_s": "8.1e+12", "log10_rate_constant_per_s": {"rev-vdW-DF2": [7.8, 8.8, 9.4], "r²SCAN+rVV10": [7.3, 8.3, 9.0], "optB88-vdW": [7.7, 8.6, 9.3], "RPBE": [8.8, 9.5, 10.1], "range": [1.5, 1.2, 1.1], "range_without_RPBE": [0.5, 0.5, 0.4]}}}, "in_rev-vdW-DF2": {"apart": {"CH2CCHC*": "C to 3 Al and 1 Cu; C to 1 Al (×2); C to 2 Al", "CHCCHC*": "C to 3 Al and 1 Cu; C to 1 Al (×2); C to 2 Al", "H*": "H to 1 Al"}, "along_the_path": {"before": {"eV_against_the_top_on_the_structures_mesh": -1.2, "parting_C5–H6_Å": 1.1, "bonded": "C to 3 Al; C to 1 Al (×3)"}, "top": {"eV_against_the_top_on_the_structures_mesh": 0.0, "parting_C5–H6_Å": 1.83, "bonded": "C to 3 Al; C to 1 Al (×2); C to 2 Al; H to 1 Al"}, "after": {"eV_against_the_top_on_the_structures_mesh": -0.12, "parting_C5–H6_Å": 2.68, "bonded": "C to 3 Al; C to 1 Al (×3); H to 1 Al"}}, "at_the_top": {"bonds_to_the_slab_Å": {"C1–Al(s)": [2.0, 2.02, 2.07], "C2–Al(s)": [2.25], "C4–Al(s)": [2.02, 2.54], "C5–Al(s)": [2.06], "H6–Al(s)": [1.71]}, "own_bonds_Å": {"C1–C2": 1.44, "C2–H3": 1.1, "C2–C4": 1.44, "C4–C5": 1.41, "C5–H7": 1.1}, "bader_charge_e": -3.83, "bader_charges_e": {"C1": -1.79, "C2": -0.19, "H3": 0.03, "C4": -0.72, "C5": -0.64, "H6": -0.56, "H7": 0.04}, "work_function_eV": {"clean": 4.06, "with_it": 4.15}, "largest_move_of_a_slab_atom_Å": 0.8, "wavenumbers_cm-1": "604i 196 243 288 361 389 440 446 533 543 638 726 840 1002 1076 1127 1226 1266 1378 2927 2968", "structure_Å": "C1 0.00 0.00 1.32; C2 0.12 1.20 2.11; H3 -0.61 1.39 2.93; C4 1.00 2.27 1.74; C5 0.96 3.62 2.15; H6 -0.68 4.33 1.73; H7 0.70 3.90 3.18; Al(s) 1.40 -0.67 0.05; Al(s) -1.33 -1.30 0.53; Al(s) -0.67 1.46 0.02; Al(s) 2.33 2.19 0.23; Al(s) 1.38 4.94 0.62; Al(s) -1.54 4.41 0.26"}}, "doubts": ["Some of these results are doubtful; see the notes after them."], "notes_on_the_results": {"doubts": ["CH2CCHC* moves an atom of the slab by 0.8 Å, so it doesn't simply lie on the face as that was cut.", "CHCCHC* moves distant atoms of the slab by up to 0.55 Å, so its energy may include a change of the face itself.", "The top moves an atom of the slab by 0.8 Å, so it doesn't simply lie on the face as that was cut."]}, "run_times": ["a search for a fragment's poses with the learned potential PET-MAD (95 atoms): 710 s on 16 vCPUs (AMD EPYC).", "a search for a step's saddles with the learned potential PET-MAD (95 atoms): 891 s on 16 vCPUs (AMD EPYC).", "rev-vdW-DF2 search for a saddle and its ends in our DFT code, with the learned potential PET-MAD choosing the steps (95 atoms): 1,517 s on 16 vCPUs (AMD EPYC).", "rev-vdW-DF2 relaxation of a slab in our DFT code (88 atoms): 45 s on 16 vCPUs (AMD EPYC).", "rev-vdW-DF2 single point on a slab in our DFT code, with a search for lower electronic states, 3 runs (88 to 95 atoms): 23 to 221 s each on 16 vCPUs (AMD EPYC).", "r²SCAN+rVV10 single point on a slab in our DFT code, with a search for lower electronic states, 2 runs (88 to 95 atoms): 96 to 123 s each on 16 vCPUs (AMD EPYC).", "optB88-vdW single point on a slab in our DFT code, with a search for lower electronic states, 2 runs (88 to 95 atoms): 29 to 53 s each on 16 vCPUs (AMD EPYC).", "RPBE single point on a slab in our DFT code, with a search for lower electronic states, 2 runs (88 to 95 atoms): 28 to 52 s each on 16 vCPUs (AMD EPYC).", "searches for saddles and their ends with a learned potential, and not DFT (95 atoms): 28 s on one shared H100.", "rev-vdW-DF2 force constants of an adsorbate by finite differences in our DFT code, 2 runs (95 atoms): 622 to 708 s each on 16 vCPUs (AMD EPYC)."]}